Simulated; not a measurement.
{"formula": "CeRuH5", "space_group": "Immm", "property": "electric field gradients and quadrupole couplings", "method": {"name": "r²SCAN", "program": "dft", "known_error": "In our tests on 74 crystals, none a known magnet or with a U, 83 quadrupole couplings lay typically 10% from the measured ones, but small ones can be far off, and in four salts with nearly degenerate d orbitals Fe's Mössbauer splittings were mostly 1.6 to 3 times too large."}, "notes": ["The gradients are for atoms at rest. Vzz is the tensor's principal value of largest size. A coupling is the size of eQVzz/h, for the isotope's tabulated quadrupole moment Q (Stone, IAEA, INDC(NDS)-0833, 2021). A site's number counts its element's sites in the structure's order.", "Spin–orbit coupling is left out, which can move the gradients at and beside Ce. In our tests it moved some heavy elements' by next to nothing, and Bi's in Bi₂Se₃ by over half.", "The gradients are those of the magnetic state, whose order, uneven filling of the orbitals or slight distortion can give a site a gradient or an asymmetry that the structure's symmetry forbids. Where it makes a site's atoms differ, the largest is given. An NQR line leaves out the hyperfine field of that order, which would split it.", "Our tests had no ²H.", "The remaining notes are on the crystal's structure and ground state.", "The crystal lies 48 meV per atom above another structure of this formula, one built by analogy with a form of CeCoH₅, in space group Cc.", "r²SCAN leaves the 4f electron of trivalent Ce at the Fermi level, which can make an insulator a metal. A partly filled 4f shell has several states in r²SCAN, and a calculation can end in one that is up to 0.1 eV per atom above the lowest.", "r²SCAN can give a metal moments that are too large, or that the real one lacks, and can choose the wrong order."], "caution": "Some of these results are doubtful; see the notes after them.", "values": {"sites": {"Ce": {"Vzz_1e21_V_per_m2": null}, "Ru": {"Vzz_1e21_V_per_m2": 23.2, "asymmetry": 0.15, "isotope": "101Ru", "quadrupole_coupling_size_MHz": 258, "highest_NQR_line_MHz": 77.1}, "H1": {"Vzz_1e21_V_per_m2": 0.9, "asymmetry": 0.65, "Vzz_axis": "along a (towards a neighbouring Ru)", "isotope": "2H", "quadrupole_coupling_size_MHz": 0.062, "highest_NQR_line_MHz": 0.056}, "H2": {"Vzz_1e21_V_per_m2": 0.86, "asymmetry": 0.09, "Vzz_axis": "towards a neighbouring Ru", "isotope": "2H", "quadrupole_coupling_size_MHz": 0.06, "highest_NQR_line_MHz": 0.046}}}, "structure": {"cell": {"a": 3.72, "b": 4.991, "c": 6.879}, "sites": [["Ce", "2a", 0, 0, 0], ["Ru", "2c", 0.5, 0.5, 0], ["H", "2d", 0.5, 0, 0.5], ["H", "8l", 0, 0.2497, 0.3343]], "relaxed_in": "r²SCAN", "starting_structure": "a calculated one from the Alexandria database"}, "ground_state": {"method": "r²SCAN", "program": "dft", "energy_above_hull_meV_per_atom": 48, "magnetic_order": "ferrimagnetic", "kind_of_order_is_decided_in_this_method": false}, "notes_on_the_results": {"notes": ["In 10²¹ V/m², Vzz comes out as +10.3 (asymmetry 0.42) at Ce. That isn't given as a value, since the f shell may be partly filled, and this calculation can't be relied on for which of its orbitals are filled.", "At Ru, a coarser mesh of k-points may change the gradient by up to a quarter, or by 0.04 × 10²¹ V/m² where it is small.", "The remaining notes are on the crystal's structure and ground state.", "The magnetic order is undecided, since the lowest states are too close to rank with confidence."]}, "run_times": {"this_property": ["r²SCAN single point with electric field gradients, 2 runs (28 atoms, spin-polarised): 6.1 min (240 k-points) and 19 min (480 k-points) on 16 vCPUs (AMD EPYC)."]}}